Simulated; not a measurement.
{"formula": "Na5AuSb2", "space_group": "R-3m", "property": "spin–orbit splittings at the band edges", "method": {"name": "r²SCAN with spin–orbit coupling", "program": "dft", "known_error": "In our tests on 11 semiconductors with no atom heavier than tellurium, r²SCAN's split-off energies were typically 5% under the measured ones (in Carrier and Wei, arXiv:cond-mat/0403409), while its gaps are usually too narrow, and its spin splittings have had only one test against measurement (Sakano et al., arXiv:1205.3005)."}, "notes": ["The bands, and so the gap, were made self-consistent with spin–orbit coupling, with no atom moved.", "The crystal has an inversion, which with time reversal keeps every level twofold, so no band's spins are split.", "Coordinates of k are in the reciprocal axes of the conventional cell.", "The remaining notes are on the crystal's structure and ground state.", "Without spin–orbit coupling, a narrow gap in r²SCAN+rVV10 of a compound of Sb, Te, Hg or Tl can be too wide as well as too narrow.", "With spin–orbit coupling a gap in r²SCAN+rVV10 is usually too narrow, so it needn't be nearer the real one than the gap without."], "structure": {"cell": {"a": 5.249, "c": 26.983}, "sites": [["Na", "3a", 0, 0, 0], ["Na", "6c", 0, 0, 0.1248], ["Na", "6c", 0, 0, 0.2815], ["Au", "3b", 0, 0, 0.5], ["Sb", "6c", 0, 0, 0.4028]], "relaxed_in": "r²SCAN+rVV10", "starting_structure": "a calculated one from the Open Quantum Materials Database"}, "values": {"r²SCAN_gap_without_the_coupling_eV": 0.52, "r²SCAN_gap_with_the_coupling_eV": 0.29, "valence_top_at": "zone-boundary point k = (0, 0, 1.5)", "conduction_bottom_at": "near k = (0.49, 0, 0.82)", "valence_spin_splitting_meV": 0, "valence_spin_splitting_coefficient_α_eV_Å": 0, "conduction_spin_splitting_meV": 0, "conduction_spin_splitting_coefficient_α_eV_Å": 0}, "ground_state": {"method": "r²SCAN+rVV10", "program": "dft", "energy_above_hull_meV_per_atom": 11, "magnetic_order": "none"}, "notes_on_the_results": {"notes": ["Without the coupling, neither edge is a threefold level that lies clear of the other bands, so no split-off energy is given."]}, "run_times": {"this_property": ["r²SCAN single point, 2 runs (8 atoms): 6 s (49 k-points) and 11 s (196 k-points) on 4 vCPUs (Intel Xeon).", "r²SCAN single point with band energies, 3 runs (8 atoms, 108 k-points): from 4 s (bands at 11 k-points) to 15 s (bands at 69 k-points) on 4 vCPUs, summing to 25 s.", "r²SCAN+SOC single point with band energies (8 atoms, 75 k-points, with a search for the band edges over many further k-points): 10 s on 16 vCPUs (Intel Xeon).", "Together these used 5.5 vCPU-minutes."]}}